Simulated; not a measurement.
{"step": "Co(acac)2* → Co(CH3C(O)CHC(CH2)O)(acac)* + H*", "covered_by": "Co*, 32 in the cell, or 20.5 a nm²", "abbreviations": {"acac": "acetylacetonate, C5H7O2"}, "face": "CoSi(100)", "about": "Part of a network of reactions for the thermal atomic layer deposition of CoSi on itself. The slab was cut from the crystal at rev-vdW-DF2's lattice (a = 4.419 Å), and is 7.5 Å thick, with its lowest 50% of atoms held and Co and Si outermost. In rev-vdW-DF2 it had the lowest surface energy, by only 1 to 3%, of 29 endings of 6 low-index faces that aren't polar, each in its smallest cell, at chemical potentials midway between those of the film's equilibria with its two neighbouring solids. In rev-vdW-DF2's tests of this slab with Cl, CO and an adatom, a finer k-mesh than the energies' moved an energy of adsorption by up to 0.008 eV (0.5%), a wider cell (where the site was the same) by 0.005 eV (0.3%), and more held layers by 0.01 eV (0.7%), where the percentages are of those energies' mean size. The clean slab has no moment in rev-vdW-DF2, but r²SCAN+rVV10 has a magnetic state that is 20 meV an atom lower, which isn't used.", "method": "Plane-wave PAW DFT in our DFT code. rev-vdW-DF2 made the structures and vibrations, from starts that learned potentials proposed, and r²SCAN+rVV10, optB88-vdW and RPBE are single points on those structures. optB88-vdW is close kin to rev-vdW-DF2, so their agreement shows little. RPBE has no dispersion, so it binds large fragments too weakly, to the slab and to each other. A star marks what is adsorbed. Energies are electronic, with no zero-point energy unless they say so. PET-MAD ran with D3 dispersion. The slab is Co64Si64, with its lowest 64 atoms held, in a cell of 1.56 nm² by 27.5 Å, with a dipole correction. Its k-mesh is 2×2 shifted for structures and 2×2 shifted for energies, which are extrapolated from a Gaussian smearing of 0.2 eV. Each energy had a search for lower electronic states. rev-vdW-DF2's also tested for a magnet, and the other methods have spin only where it found one. In a bond or a structure the slab's atoms are marked (s) and the layer's (l), and z is from the slab's highest atom under the layer alone. Atoms count as bonded within 1.22 times the sum of their covalent radii plus 0.1 Å, and hollows of different stacking aren't told apart. Wavenumbers are with the slab held still, so by the reduced mass the stretch of a bond to one of its atoms is too low, by up to about half where that atom is much the lighter. The layer is held still too, so the stretch of a heavy atom's bond to one of its light atoms can be several times too low. The layer serves as the surface. Its atoms stay near their places in the lowest arrangement found in which all touch the slab, and none of the slab's moves by over about 1.8 Å. Each energy is taken against that layer alone. Whatever the equation names is added to the whole layer. Whether such a layer would form, or last at a process's temperature, isn't tested here. Each reactant and product is at its lowest found, in a cell of its own with the whole layer.", "the_layer_alone_in_rev-vdW-DF2": {"copies_by_their_bonds": {"Co to 1 Co and 1 Si": 16, "Co to 2 Co and 3 Si": 8, "Co to 3 Co and 2 Si": 8}, "contacts_of_bonding_length_between_copies": {"Co–Co": 96}}, "search": "The learned potential PET-MAD began 18 scans and 40 guesses with the bonds half made, and refined the lowest. DFT tried 3 of its lowest paths, and a lower one may exist. Moves between sites are taken to be faster than the step.", "known_errors": ["Against 15 barriers of small molecules on Ru, Rh, Ir and NiAl, derived from measurements (three are those of functionals that match molecular beams, one of them RPBE), the mean absolute error was 0.41 eV (46% of the mean size) in rev-vdW-DF2, 0.50 (55%) in r²SCAN+rVV10, 0.35 (39%) in optB88-vdW and 0.16 (18%) in RPBE. On average rev-vdW-DF2 put the 7 from the gas 0.56 eV (77%) too low, the 5 splittings on the surface 0.29 eV (31%) too low and the 3 recombinations 0.28 eV (22%) too high. In rev-vdW-DF2, 29 differences between them of over 0.2 eV (0.87 on average) were 58% off, and 86% had the right sign. So rev-vdW-DF2 missed our pass mark (0.2 eV and 25%, with differences under 50% off and 85% right in sign). RPBE met it. Trends between faces are barely tested. No measured case had a halogen, a precursor or a large ligand, or was on Mo or a silicide.", "In all 26 whole reactions that were checked against tabulated enthalpies (of metal halides, carbonyls and RuO₄), all four methods put the way from the gaseous precursor to the film too far uphill, by a mean 1.6 to 1.9 eV a molecule (47% to 57% of the mean size). Their spread doesn't show this error, and how it's shared among the steps is unknown.", "That check is of clean faces. Among spectators only two values were checked, water's binding among O on Ru and CO's barrier to burning among O on Rh (with 0.44 of a layer, against the measured 0.5), and the mean absolute error was 0.18 eV (20% of the mean size) in rev-vdW-DF2, 0.33 (37%) in r²SCAN+rVV10, 0.18 (21%) in optB88-vdW and 0.27 (30%) in RPBE. These are too few for a pass.", "A lower arrangement may exist. A fragment that is no step's reactant has seldom had such a start.", "Of 161 random states and tops on covered faces, a search twice as long from another seed found one lower by over 0.1 eV for 29 (18%), by 1.12 eV at most, and only a higher one for 25. It found one for 1 of the 2 that had none.", "In 14 random cases with no spin in the narrower cells, VASP's r²SCAN+rVV10 gave the saddles' heights over their two ends within 0.008 eV of this program's on average (1.0% of their mean size), and 0.04 eV at worst."], "outcome": "The top is a saddle that was converged on DFT's forces, with a negative curvature along its mode. DFT relaxations from its two sides gave the structures before and after it. Those could stop at 0.05 eV/Å, so either may be a shelf and no true minimum.", "top_above_the_reactants_eV": {"covered": {"rev-vdW-DF2": 0.34, "optB88-vdW": 0.5, "RPBE": 0.81}, "clean": {"rev-vdW-DF2": 0.61, "r²SCAN+rVV10": 0.55, "optB88-vdW": 0.72, "RPBE": 0.86}}, "top_above_the_free_molecule_eV": {"covered": {"rev-vdW-DF2": -3.51, "optB88-vdW": -3.31, "RPBE": 0.64, "range": "4.15 eV, 167% of their mean size (0.20 eV without RPBE)", "signs": "differ, but only by RPBE's"}, "clean": {"rev-vdW-DF2": -2.29, "optB88-vdW": -2.31, "RPBE": 0.64}}, "rise_of_the_top_from_the_clean_face_eV": {"rev-vdW-DF2": -1.22, "optB88-vdW": -1.0, "RPBE": 0.01, "range": "1.23 eV, 165% of their mean size (0.22 eV without RPBE)", "signs": "too near zero to tell"}, "rates": {"about": "By transition-state theory, at kT/h over the highest in free energy of the top and the two sides, with no tunnelling, diffusion or count of equivalent paths. Where two fragments meet, a constant is per site, and is to be multiplied by both coverages. The adsorbate's atoms vibrate harmonically on a rigid slab, with imaginary modes and those under 50 cm⁻¹ raised to that, which understates the entropy of what is loosely bound. They leave out the layer's own vibrations and the entropy of its arrangements. The products apart have no energy here, so no rise to them is counted.", "°C": [200, 300, 400], "forward": {"rev-vdW-DF2_zero_point_change_to_the_top_eV": -0.16, "rev-vdW-DF2_prefactor_over_the_top_at_300_°C_per_s": "9.6e+11", "log10_rate_constant_per_s": {"rev-vdW-DF2": [10.0, 10.3, 10.6], "r²SCAN+rVV10": [12.9, 12.8, 12.7], "optB88-vdW": [8.3, 8.9, 9.4], "RPBE": [5.0, 6.2, 7.1], "range": [7.9, 6.6, 5.6], "range_without_RPBE": [4.6, 3.9, 3.3]}}, "from_the_gas": {"about": "Of an ideal gas that is trapped at every collision, and then either leaves or takes this step, on 15 sites a nm².", "collisions_per_site_and_s_at_10_Pa": [5000.0, 4600.0, 4200.0], "log10_chance_per_collision": {"rev-vdW-DF2": [0.0, 0.0, 0.0], "optB88-vdW": [0.0, 0.0, 0.0], "RPBE": [-14.6, -13.7, -13.0], "range": [14.6, 13.7, 13.0], "range_without_RPBE": [0.0, 0.0, 0.0]}}}, "in_rev-vdW-DF2": {"apart": {"Co(acac)2*": "Co to 2 Co; C to 1 Co (×4); O to 2 Co; C to 2 Co; O to 1 Co (×2)"}, "along_the_path": {"before": {"eV_against_the_top_on_the_structures_mesh": -0.14, "parting_C11–H14_Å": 1.17, "bonded": "Co to 3 Co; C to 1 Co (×6); O to 1 Co (×4); H to 1 Co; C to 2 Co"}, "top": {"eV_against_the_top_on_the_structures_mesh": 0.0, "parting_C11–H14_Å": 1.48, "bonded": "Co to 3 Co; C to 1 Co (×6); O to 1 Co (×4); H to 1 Co; C to 2 Co"}, "after": {"eV_against_the_top_on_the_structures_mesh": -0.73, "parting_C11–H14_Å": 3.04, "bonded": "Co to 3 Co; C to 1 Co (×4); O to 1 Co (×4); H to 2 Co; C to 2 Co (×2)"}}, "at_the_top": {"bonds_to_the_slab_Å": {"Co1–Co(l)": [2.58, 2.61, 2.67], "C6–Co(l)": [2.05], "O7–Co(l)": [2.06], "C8–Co(l)": [2.11], "C10–Co(l)": [2.14], "C11–Co(l)": [2.04], "H14–Co(l)": [1.54], "O15–Co(l)": [1.91], "C20–Co(l)": [2.08], "O21–Co(l)": [1.98], "C22–Co(l)": [2.15, 2.2], "C24–Co(l)": [2.04], "O29–Co(l)": [1.91]}, "own_bonds_Å": {"C2–C6": 1.51, "Co1–O7": 1.92, "C6–O7": 1.37, "C6–C8": 1.44, "C8–C10": 1.48, "C10–C11": 1.47, "Co1–O15": 1.89, "C10–O15": 1.38, "C16–C20": 1.51, "Co1–O21": 1.92, "C20–O21": 1.37, "C20–C22": 1.46, "C22–C24": 1.47, "C24–C25": 1.52, "Co1–O29": 1.88, "C24–O29": 1.39}, "bader_charge_e": -1.48, "bader_charges_e": {"Co1": 0.95, "C2": 0.04, "C6": 0.44, "O7": -1.05, "C8": -0.12, "C10": 0.44, "C11": -0.11, "O15": -1.03, "C16": 0.04, "C20": 0.44, "O21": -1.05, "C22": -0.17, "C24": 0.4, "C25": 0.03, "O29": -1.02}, "work_function_eV": {"the_layer_alone": 5.01, "with_it": 4.09}, "moment_of_the_cell_μB": {"the_layer_alone": 54.99, "with_it": 50.17}, "wavenumbers_cm-1": "822i 87 91 99 133 152 164 171 177 199 212 215 233 237 244 256 263 279 292 308 320 325 346 365 370 383 393 427 436 442 481 504 533 551 585 603 651 662 772 785 828 843 858 870 877 948 983 986 994 1000 1002 1031 1061 1088 1096 1151 1181 1191 1219 1225 1251 1343 1345 1348 1358 1381 1393 1397 1409 1412 1422 1422 1425 1852 2891 2912 2912 2942 2974 2991 2992 3004 3023 3024 3029 3037 3049", "sum_of_the_atoms_moments_without_their_signs_μB": {"about": "Some moments are opposed, so a change in the cell's moment may be one of their order.", "the_layer_alone": 56.4, "with_it": 52.4}, "structure_Å": "Co1 0.00 0.00 3.71; C2 -3.91 0.37 5.06; H3 -4.73 1.10 5.02; H4 -4.31 -0.63 4.82; H5 -3.49 0.35 6.08; C6 -2.81 0.73 4.08; O7 -1.88 -0.27 3.95; C8 -2.52 2.12 3.83; H9 -3.27 2.81 4.24; C10 -1.17 2.72 3.78; C11 -0.93 4.08 4.25; H12 0.01 4.20 4.81; H13 -1.79 4.55 4.76; H14 -0.77 5.20 3.31; O15 -0.09 1.87 3.91; C16 3.99 -0.15 4.93; H17 3.60 -0.13 5.96; H18 4.33 0.86 4.66; H19 4.85 -0.83 4.89; C20 2.89 -0.61 4.00; O21 1.89 0.32 3.89; C22 2.63 -2.03 3.89; H23 3.40 -2.66 4.35; C24 1.30 -2.65 3.89; C25 1.12 -3.86 4.78; H26 1.99 -4.53 4.73; H27 0.98 -3.53 5.82; H28 0.21 -4.43 4.50; O29 0.15 -1.86 3.95; Co(l) -0.93 0.16 1.31; Co(l) -0.42 -2.13 2.15; Co(l) 0.35 1.98 2.05; Co(l) -3.58 1.21 2.24; Co(l) -2.72 -1.06 2.24; Co(l) -0.67 4.11 2.23; Co(l) 3.56 -1.23 2.13; Co(l) 2.62 0.99 2.18; Co(l) 1.97 -2.91 1.98"}}, "notes": ["Each method takes the free molecule at its own lowest spin, with 1 unpaired electron in rev-vdW-DF2, but 3 in r²SCAN+rVV10. On the surface they all began from rev-vdW-DF2's spin, so one that favours another may bind it too weakly, by up to several tenths of an eV."], "doubts": ["Some of these results are doubtful; see the notes after them."], "notes_on_the_results": {"doubts": ["Co(acac)2* has a moment, but r²SCAN+rVV10 would make the whole slab a magnet. So that method ran without spin, and its energy includes rev-vdW-DF2's change with spin, of -5.52 eV.", "Co(acac)2* has a moment in RPBE that differs from rev-vdW-DF2's by over 2 μB, so that energy may include the slab's own magnetism.", "The top has a moment, but r²SCAN+rVV10 would make the whole slab a magnet. So that method ran without spin, and its energy includes rev-vdW-DF2's change with spin, of -4.99 eV.", "The top has a moment in RPBE that differs from rev-vdW-DF2's by over 2 μB, so that energy may include the slab's own magnetism.", "The layer alone has a moment, but r²SCAN+rVV10 would make the whole slab a magnet. So that method ran without spin, and its energy includes rev-vdW-DF2's change with spin, of -6.51 eV."]}, "run_times": ["a search for a fragment's layers with the learned potential PET-MAD (165 atoms): 9,446 s on 16 vCPUs (AMD EPYC).", "anneals by molecular dynamics, and relaxations with a learned potential, and not DFT (160 atoms): 124 s on one shared H100.", "relaxations with a learned potential, and not DFT (160 atoms): 2 s on one shared H100.", "rev-vdW-DF2 relaxation of a slab in our DFT code, 5 runs (160 atoms): 483 to 1,004 s each on 16 vCPUs (AMD EPYC).", "rev-vdW-DF2 single point on a slab in our DFT code, with a search for lower electronic states, 6 runs (160 to 189 atoms): 83 to 1,210 s each on 16 vCPUs (AMD EPYC, Intel Xeon).", "a search for a fragment's poses with the learned potential PET-MAD (189 atoms): 5,916 s on 16 vCPUs (Intel Xeon).", "a search for a step's saddles with the learned potential PET-MAD (189 atoms): 1,680 s on 16 vCPUs (AMD EPYC).", "rev-vdW-DF2 search for a saddle and its ends in our DFT code, with the learned potential PET-MAD choosing the steps (189 atoms): 9,420 s on 16 vCPUs (Intel Xeon).", "r²SCAN+rVV10 single point on a slab in our DFT code, with a search for lower electronic states, 2 runs (160 to 189 atoms): 361 to 435 s each on 16 vCPUs (AMD EPYC, Intel Xeon).", "optB88-vdW single point on a slab in our DFT code, with a search for lower electronic states, 2 runs (160 to 189 atoms): 608 to 2,043 s each on 16 vCPUs (AMD EPYC).", "RPBE single point on a slab in our DFT code, with a search for lower electronic states, 2 runs (160 to 189 atoms): 1,016 to 1,296 s each on 16 vCPUs (AMD EPYC).", "rev-vdW-DF2 force constants of an adsorbate by finite differences in our DFT code, 5 runs (189 atoms): 2,004 to 4,226 s each on 16 vCPUs (AMD EPYC, Intel Xeon)."]}